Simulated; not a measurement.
{"formula": "C2H10O3S", "space_group": "P2_1/c", "property": "refractive index and optical absorption", "method": {"name": "r²SCAN+rVV10 by independent particles, moved to HSE06's gap, without excitons, local fields, phonons or spin–orbit coupling", "program": "dft", "known_error": "In our tests on three crystals of molecules or rare-gas atoms the refractive index was 6 to 9% too high, partly because their relaxed cells are denser than the measured ones."}, "notes": ["The onsets rest on HSE06's gap, which is too narrow in such crystals, and leave out excitons, which lower a real edge and so take back much of that error, or reverse it. In our two tests, that gap lay 0.3 and 0.4 eV above the measured edge of absorption.", "Coordinates of k are in the reciprocal axes of the conventional cell.", "The remaining notes are on the crystal's structure and ground state.", "In a crystal of molecules, the gap in r²SCAN+rVV10 was typically 35 to 45% narrower than by G₀W₀ in our tests."], "values": {"refractive_index_at_long_wavelengths": 1.55, "electronic_permittivity": 2.41, "refractive_index_at_589_nm": 1.57, "refractive_index_at_589_nm_by_polarisation": {"at 46° from c": 1.54, "at 30° from a": 1.58, "along b": 1.59}, "birefringence_at_long_wavelengths": 0.045, "birefringence_at_589_nm": 0.048, "abbe_number": 59, "onset_of_direct_absorption_at_1_per_μm_eV": 6.59, "onset_above_band_gap_eV": 0.17, "onset_of_direct_absorption_at_10_per_μm_eV": 6.79, "direct_absorption_at_589_nm_per_μm": 0, "efficiency_of_an_ideal_solar_cell_0.5_μm_thick_by_direct_absorption_percent": 0.0}, "structure": {"cell": {"a": 6.29, "b": 8.812, "c": 10.573, "beta": 106.02}, "sites": [["C", "4e", 0.0319, 0.2229, 0.4561], ["C", "4e", 0.2881, 0.6667, 0.9254], ["H", "4e", 0.0498, 0.6493, 0.1258], ["H", "4e", 0.1321, 0.1928, 0.924], ["H", "4e", 0.1298, 0.1567, 0.5391], ["H", "4e", 0.1552, 0.6157, 0.8482], ["H", "4e", 0.2177, 0.1249, 0.217], ["H", "4e", 0.2297, 0.0052, 0.7931], ["H", "4e", 0.3529, 0.1475, 0.7563], ["H", "4e", 0.3567, 0.586, 0.0042], ["H", "4e", 0.4187, 0.7102, 0.8857], ["H", "4e", 0.4707, 0.0827, 0.2612], ["O", "4e", 0.0563, 0.5801, 0.3763], ["O", "4e", 0.3176, 0.0399, 0.7353], ["O", "4e", 0.3621, 0.1591, 0.2713], ["S", "4e", 0.1782, 0.676, 0.4945]], "relaxed_in": "r²SCAN+rVV10", "starting_structure": "a measured one, of the deuterated compound, from the Crystallography Open Database"}, "ground_state": {"method": "r²SCAN+rVV10", "program": "dft", "energy_above_hull_meV_per_atom": 97, "magnetic_order": "none"}, "notes_on_the_results": {"notes": ["Every transition is moved up by 1.19 eV, which makes the least direct gap 6.54 eV, as in HSE06. The band gap in HSE06 is 6.43 eV, and without phonons nothing is absorbed between the two.", "The transition across r²SCAN+rVV10's least direct gap, at the zone-boundary point k = (0.5, 0, 0), is weak: its Kane energy 2|p|²/m is 0.16 eV, as a mean over polarisations. That is summed over the 2 transitions within about 0.03 eV of the lowest. The first transition at that point whose mean Kane energy is 1 eV or more lies 1.38 eV higher.", "Some polarisation reaches 1 per μm at 6.55 eV, and at 6.68 eV all of them do, a spread of 0.14 eV. The first polarisation lies at 25° from a and the last at 48° from a, 73° apart.", "Up to 14 eV, the mean ε₂, smoothed by 0.1 eV, has 5 peaks, of which the lowest in energy and the most prominent are 0.80 at 6.9 eV, 2.1 at 9.9 eV, 2.3 at 11.4 eV and 2.9 at 13.2 eV.", "The remaining notes are on the crystal's structure and ground state.", "Its volume ends 9% smaller than in the measured structure from which it began. The calculation leaves out thermal and zero-point expansion."]}, "run_times": {"this_property": ["HSE06 single point with band energies (64 atoms, 12 k-points, bands at 7 k-points): 29 s on 16 vCPUs (AMD EPYC).", "r²SCAN+rVV10 single point with independent-particle optics (64 atoms, 36 k-points, 228 bands, k·p interpolation between the k-points): 44 s on 16 vCPUs (AMD EPYC).", "r²SCAN+rVV10 single point with independent-particle optics (64 atoms, 36 k-points, 1 k-point for the optics, 100 empty bands): 27 s on 16 vCPUs (AMD EPYC).", "Together these used 27 vCPU-minutes."]}}